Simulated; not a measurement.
{"formula": "CaFe3Si2O8(OH)", "space_group": "P2_1/c", "property": "Bader charges", "method": {"name": "r²SCAN+U (U = 2.5 eV on Fe), with Bader's analysis of the density", "program": "our DFT code", "known_error": "In our tests on over 100 crystals, our DFT code's and VASP's mean charges of an element differed by 0.01 e in the median, and by about 0.3 e at most, in perchlorates, where our DFT code's match a calculation with all the electrons."}, "notes": ["Sites are numbered by element in the order of the structure's list, and are given only where an element's atoms differ by 0.05 e or more.", "A Bader charge is not an oxidation state: in a salt it's usually smaller, and in an alloy it also counts how the atoms share the space.", "Our own script averages the atoms' charges, and gives any maximum of the density on a bond between two like atoms of a non-metal or metalloid to those atoms.", "The remaining notes are on the crystal's structure and ground state.", "In our tests on oxides, the gap in r²SCAN with a U missed measured ones by 0.5 eV on average, and was about as often too wide as too narrow.", "r²SCAN+U can choose the wrong magnetic order, or give one to a crystal that really has none."], "caution": "The crystal's structure or ground state is in some doubt; see the notes after the results.", "values": {"mean_charges_e": {"Ca": 1.64, "Fe": 1.64, "H": 0.64, "Si": 3.31, "O": -1.54}, "charges_of_unlike_sites_e": {"Fe1": 1.53, "Fe2": 1.49, "Fe3": 1.92, "O1": -1.58, "O2": -1.59, "O3": -1.57, "O4": -1.69, "O5": -1.56, "O6": -1.33, "O7": -1.36, "O8": -1.57, "O9": -1.56}, "mean_basin_volumes_Å3": {"Ca": 11.6, "Fe": 8.8, "H": 1.5, "Si": 2.9, "O": 13.7}}, "structure": {"cell": {"a": 5.885, "b": 8.797, "c": 13.022, "beta": 90.4}, "sites": [["Ca", "4e", 0.2454, 0.1299, 0.1879], ["Fe", "4e", 0.005, 0.5486, 0.8898], ["Fe", "4e", 0.2486, 0.2415, 0.9421], ["Fe", "4e", 0.4928, 0.5531, 0.8895], ["H", "4e", 0.2585, 0.0671, 0.7732], ["Si", "4e", 0.2485, 0.6308, 0.4592], ["Si", "4e", 0.253, 0.7274, 0.6793], ["O", "4e", 0.0171, 0.7279, 0.4363], ["O", "4e", 0.0204, 0.6722, 0.1713], ["O", "4e", 0.2453, 0.0279, 0.8991], ["O", "4e", 0.2542, 0.6011, 0.5846], ["O", "4e", 0.2582, 0.609, 0.7771], ["O", "4e", 0.26, 0.1103, 0.7033], ["O", "4e", 0.2699, 0.0314, 0.4902], ["O", "4e", 0.4813, 0.6676, 0.1707], ["O", "4e", 0.4812, 0.7257, 0.4338]], "relaxed_in": "r²SCAN+U (U = 2.5 eV on Fe)", "starting_structure": "a measured one from the Crystallography Open Database"}, "ground_state": {"method": "r²SCAN+U", "program": "our DFT code", "energy_above_hull_meV_per_atom": 0, "magnetic_order": "antiferromagnetic"}, "notes_on_the_results": {"notes": ["The remaining notes are on the crystal's structure and ground state.", "The lowest calculated mixture of competing phases rests on the fitted energy of Fe, with which that metal's compounds are usually off by 0.1 eV for each of its atoms, and seldom by over 0.3. Alloys and other metal-rich compounds of Fe are left out in r²SCAN+U, and one of them might lower the mixture."]}, "run_times": {"this_property": ["Our DFT code, r²SCAN+U single point with Bader charges (64 atoms, 60 k-points, spin-polarised): 3.8 min on 16 vCPUs (AMD EPYC)."]}}